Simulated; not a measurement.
{"formula": "TaNbCrMn", "space_group": "F-43m", "property": "magnetic ground state among collinear orders", "method": {"name": "r²SCAN", "program": "dft", "known_error": "On metals of V to Ni other than oxides and halides in our tests, it told rightly whether a magnet has a net moment or is an antiferromagnet in 82 of 96, made strong magnets' net moments 14% too large on average, and gave moments to 13 of 22 that have no magnetic order. Its competing phases and elements may have used any of our builds. Put on one zero, their energies agreed within 0.13 meV per atom in nine of ten, but about one magnetic run in fifty ended in another state."}, "notes": ["The moments are spins alone, and a site's is that within a sphere whose radius is about 0.4 of its atom's shortest bond.", "The values with spin–orbit coupling rest on a further run, with no atom moved and the spins started along c. All the others leave it out.", "Moments that are too large can reverse the polarisation's sign, as they do in iron.", "r²SCAN puts the magnetic metals Cr, Fe and Co too low in energy beside many of their compounds, so one that has been made can seem unstable, most of all where that element is among its competing phases.", "In our tests r²SCAN made most magnetic metals' net moments too large, a few by over half. A weak moment can be several times too large, and even a large one may not be real."], "caution": "Some of these results are doubtful; see the notes after them.", "structure": {"cell": {"a": 6.14}, "sites": [["Ta", "4a", 0, 0, 0], ["Nb", "4b", 0.5, 0.5, 0.5], ["Cr", "4c", 0.25, 0.25, 0.25], ["Mn", "4d", 0.75, 0.75, 0.75]], "relaxed_in": "r²SCAN", "starting_structure": "a calculated one from the Alexandria database"}, "values": {"magnetic_order": "ferromagnetic", "kind_of_order_is_decided_in_this_method": true, "net_moment_μB_per_formula_unit": 0.7, "magnetisation_T": 0.14, "site_moments_μB": {"Ta": -0.22, "Nb": -0.27, "Cr": 0.7, "Mn": 0.67}, "spin_polarisation_at_fermi_level_percent": -57, "with_spin_orbit": {"sizes_of_spin_moments_μB": {"Ta": 0.21, "Nb": 0.26, "Cr": 0.7, "Mn": 0.67}, "net_spin_moment_μB_per_formula_unit": 0.7}, "without_it_on_the_same_k_points": {"sizes_of_spin_moments_μB": {"Ta": 0.22, "Nb": 0.26, "Cr": 0.71, "Mn": 0.67}, "net_spin_moment_μB_per_formula_unit": 0.7}, "list_of_orders": [{"order": "parallel spins", "energy_meV_per_magnetic_atom": 0}, {"order": "spins opposed in 2/3 of the Cr–Cr pairs at 4.34 Å (no moment on Nb, 0.3 μB on Cr and 0.1 μB on Mn)", "energy_meV_per_magnetic_atom": 26}, {"order": "no moments", "energy_meV_per_magnetic_atom": 27}]}, "ground_state": {"method": "r²SCAN", "program": "dft", "energy_above_hull_meV_per_atom": 104}, "notes_on_the_results": {"notes": ["By their coarse meshes of k-points, the list's energies can be several meV off.", "The polarisation is averaged over about 0.1 eV, and is negative since it favours the minority spin.", "The opposed moments on Nb are too small to count in the order's name, and over 0.5 μB they would make it ferrimagnetic.", "This is the lowest state found from 17 collinear starts. The list's distances and energies, per Cr or Mn atom, are from rougher runs with fewer k-points, on the structure relaxed from parallel spins. With the two compared states relaxed and with the full k-points, the best other state, which has no moments, lies 24 meV per Cr or Mn atom higher."]}}